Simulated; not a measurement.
{"formula": "HfP2O6F2", "space_group": "P-3m1", "property": "spin–orbit splittings at the band edges", "method": {"name": "r²SCAN with spin–orbit coupling", "program": "dft", "known_error": "In our tests on 11 semiconductors with no atom heavier than tellurium, r²SCAN's split-off energies were typically 5% under the measured ones (in Carrier and Wei, arXiv:cond-mat/0403409), while its gaps are usually too narrow, and its spin splittings have had only one test against measurement (Sakano et al., arXiv:1205.3005)."}, "notes": ["The bands, and so the gap, were made self-consistent with spin–orbit coupling, with no atom moved.", "The crystal has an inversion, which with time reversal keeps every level twofold, so no band's spins are split.", "The remaining notes are on the crystal's structure and ground state.", "The gap in r²SCAN+rVV10 is typically 20 to 30% too narrow, by our tests."], "values": {"r²SCAN_gap_without_the_coupling_eV": 5.49, "r²SCAN_gap_with_the_coupling_eV": 5.46, "valence_top_at": "Γ", "conduction_bottom_at": "Γ", "valence_spin_splitting_meV": 0, "valence_spin_splitting_coefficient_α_eV_Å": 0, "conduction_spin_splitting_meV": 0, "conduction_spin_splitting_coefficient_α_eV_Å": 0}, "structure": {"cell": {"a": 5.431, "c": 5.721}, "sites": [["Hf", "1a", 0, 0, 0], ["P", "2d", "1/3", "2/3", 0.275], ["O", "6i", 0.1788, 0.8212, 0.2051], ["F", "2d", "1/3", "2/3", 0.5457]], "relaxed_in": "r²SCAN+rVV10", "starting_structure": "a calculated one, made by putting other elements into a structure from the Materials Project or the Crystallography Open Database and relaxing it with the learned potential PET-OMat"}, "ground_state": {"method": "r²SCAN+rVV10", "program": "dft", "energy_above_hull_meV_per_atom": 0, "magnetic_order": "none"}, "notes_on_the_results": {"notes": ["Without the coupling, the conduction edge at Γ has three levels within 626 meV. With it, the second pair of levels there lies 587 meV higher than the first, and the third 781 meV higher. The closest fit to one threefold level has a split-off energy of 339 meV. That doesn't count as a value, since levels so far apart may be unrelated, and fit by chance.", "Without the coupling, the valence edge isn't a threefold level that lies clear of the other bands, so it gets no split-off energy."]}, "run_times": {"this_property": ["r²SCAN single point, 2 runs (11 atoms): 6 s (72 k-points) and 9 s (336 k-points) on 4 vCPUs (AMD EPYC).", "r²SCAN single point with band energies, 2 runs (11 atoms, 72 k-points): 6 s (bands at 4 k-points) and 10 s (bands at 78 k-points) on 4 vCPUs (AMD EPYC).", "r²SCAN+SOC single point with band energies (11 atoms, 72 k-points, with a search for the band edges over many further k-points): 6 s on 16 vCPUs (AMD EPYC).", "Together these used 3.7 vCPU-minutes."]}}